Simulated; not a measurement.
{"property": "hyperfine couplings of a paramagnetic defect, as ESR and ENDOR would see them", "host": "α-Al₂O₃", "formula": "Al2O3", "defect": "In on a site of Al", "symbol": "In_Al", "charge": 1, "spin_S": "1/2", "method": "Every coupling is calculated by DFT, and not measured, in the plane-wave PAW program VASP 6.6.1 (a patched build), with the tensors as in Szász, Hornos, Marsman and Gali (Phys. Rev. B 88, 075202). Each is under its method's name: the screened hybrid HSE06; DD-PBE0, an unscreened hybrid with a share of 1/ε∞ = 0.322 of exact exchange (with ε∞ from r²SCAN in our DFT code); the meta-GGA r²SCAN; or the GGA PBEsol. With less exact exchange a trapped carrier tends to spread further. The cell has 190 sites, on r²SCAN's lattice from our DFT code, with the Γ point alone, a cutoff of 400 eV and the PAW files Al_GW, In_d and O. The starting structure and the spin came from an earlier search over sites, shapes and spins, in r²SCAN and HSE06 in our DFT code. HSE06 relaxed it at that spin, aiming at forces under 0.05 eV/Å. Each method was then made self-consistent at that one structure and spin, from HSE06's orbitals. The contact term includes VASP's perturbative term for the core's polarisation at O, which VASP finds with a GGA's potential in every method. It leaves out the frozen core's polarisation at Al and In. The calculation is scalar-relativistic, with no spin–orbit coupling, and so has no g shift and no orbital term. It has no vibrations either. Nuclear spins, moments and abundances are from EasySpin's table, after Stone (IAEA INDC(NDS)-0658 and 0650).", "lab_check": "For nuclei other than transition-metal guests' own, the method passed its check against 73 measured couplings of 45 centres: HSE06's median error in a coupling's size was 7%, with 65 within 30%. DD-PBE0's was 7%, r²SCAN's 10% and PBEsol's 19%. HSE06's median error in 16 measured quadrupole couplings' sizes was 8%, and 58 of 71 centres had the point group of their source's model. Signs weren't checked, and many of the measured values were read from abstracts or from others' tables. Another 8 measured centres have no finished calculation.", "known_error": "In tests in HSE06 on a few centres, the largest coupling of the atom with the most spin changed by up to 7% in a cell twice as large (5 centres, in SiC, AlN, Si₃N₄ and HfO₂), by up to 3% with a higher cutoff and finer grids (9 centres), and by under 1% when relaxed further (10). In the first two of those tests, weaker couplings changed by up to 11% and 6%. All of those were at the Γ point. For five more centres in smaller cells of InGaZnO₄, In₂O₃ and ZnO, three of them at a mean-value point, the higher cutoff and finer grids changed none by over 4%. In narrower gaps the spin reaches further, and the errors are larger: for Se⁺ in Si, in PBEsol, 512 sites on a mesh changed the nearest Si's coupling by about 20%, and a weaker one by over a factor of two. Each PAW file was tested on a few small radicals or free ions, against all-electron X2C in PySCF in the same functional, with the coupling's operator by our own code. Each isotope below has VASP's error in a for the worst test with s-like spin, and for the worst with pure p or d spin, whose a comes from polarisation alone, where there was such a test. Those errors are percentages of the all-electron HSE06 value, and a positive one lies on the side away from zero. With p or d spin, much of r²SCAN's and PBEsol's difference from HSE06 in a is this error in the core's treatment, so b and the atoms' spins compare the functionals more fairly. The field gradients weren't tested in that way. Quadrupole couplings of B, Zn, Ga, Ge and In may be somewhat off. Searching 47 defects again, with three times the random moves, found a state that was over 0.1 eV lower at 5 of their 154 stable charges (3%), all in oxides.", "definitions": "Couplings are for H = S·A·I, with the state's whole spin S, and include the sign of the isotope's magnetic moment. The isotropic part a is the contact term. The axial part b is half of the dipolar principal value of largest size, so an axial tensor has a + 2b along its axis and a − b across it. At g = 2, 28.0 MHz splits a line by 1 mT. Vzz is the electric field gradient's principal value of largest size, and η is |Vxx − Vyy|/|Vzz|. In the methods other than HSE06, b and Vzz are from the principal values whose axes lie nearest to HSE06's. An atom's spin is the net spin, in electrons, of all the space that is nearer to it than to any other atom, so a vacancy's is shared among its neighbours. The parts by angular momentum are those within its PAW sphere, which misses much of a diffuse orbital and can take in some of a neighbour's. Places are in Å from the defect's middle. They and the axes are in the Cartesian frame of the primitive cell below. A small v is a vacancy.", "notes": ["The quadrupole coupling of Al may be somewhat too small, through its PAW file."], "structure_in_HSE06": {"in_words": "One In lies on a 6-fold site of Al, with 6 O at 1.99 to 2.37 Å.", "atoms_as_element_x_y_z_spin": ["In 0.00 0.00 0.00 0.00", "O -0.83 1.66 0.73 0.01", "O 1.87 -0.16 0.71 0.01", "O -1.01 -1.59 0.70 0.01", "O 0.73 1.28 -1.56 0.02", "O -1.48 -0.10 -1.57 0.02", "O 0.88 -1.42 -1.68 0.52", "O 1.49 -2.73 -3.59 0.35"]}, "spin_on_all_atoms_by_element": {"HSE06": {"Al": -0.02, "In": 0.0, "O": 1.02}, "DD-PBE0": {"Al": -0.03, "In": 0.0, "O": 1.02}, "r²SCAN": {"Al": -0.02, "In": 0.01, "O": 1.01}, "PBEsol": {"Al": -0.01, "In": 0.01, "O": 1.0}}, "isotopes": {"¹¹⁵In": {"I": "9/2", "γ/2π_MHz/T": 9.386, "Q_barn": 0.77, "natural_abundance_percent": 95.71, "tests_on_radicals": {"with s-like spin": {"all_electron_a_in_HSE06_MHz": 3007, "VASP's_error_percent": {"HSE06": -3, "r²SCAN": 0, "PBEsol": 1}}, "with pure p spin": {"all_electron_a_in_HSE06_MHz": -489, "VASP's_error_percent": {"HSE06": -3, "r²SCAN": 2, "PBEsol": -2}}, "VASP's_error_in_b_in_HSE06_percent": 0}}, "¹⁷O": {"I": "5/2", "γ/2π_MHz/T": -5.774, "Q_barn": -0.0256, "natural_abundance_percent": 0.038, "tests_on_radicals": {"with s-like spin": {"all_electron_a_in_HSE06_MHz": -275, "VASP's_error_percent": {"HSE06": 3, "r²SCAN": 15, "PBEsol": 6}}, "with pure p spin": {"all_electron_a_in_HSE06_MHz": -58.8, "VASP's_error_percent": {"HSE06": 5, "r²SCAN": 69, "PBEsol": 19}}, "VASP's_error_in_b_in_HSE06_percent": 2}}, "²⁷Al": {"I": "5/2", "γ/2π_MHz/T": 11.103, "Q_barn": 0.1466, "natural_abundance_percent": 100.0, "tests_on_radicals": {"with s-like spin": {"all_electron_a_in_HSE06_MHz": 640, "VASP's_error_percent": {"HSE06": -1, "r²SCAN": -5, "PBEsol": 0}}, "with pure p spin": {"all_electron_a_in_HSE06_MHz": -118, "VASP's_error_percent": {"HSE06": 4, "r²SCAN": 11, "PBEsol": -4}}, "VASP's_error_in_b_in_HSE06_percent": 0}}}, "about_the_shells": "No symmetry was imposed on the runs. The approximate point group has those of the crystal's operations that keep the nearby atoms within 0.07 Å (0.2 Å in a flexible network, if its bonds match), and the main spins and their couplings within 15%, in HSE06 or on a mesh if one was run. Spins and tensors are averaged over it, since the supercell and its k-point often have less symmetry than the defect. Where they split like nuclei by more than that, the group found is too low. A shell is the nuclei of one element that lie about as far from the defect's middle and whose principal values match within about 5% of the largest, by symmetry or by chance. Its values are their mean, and its place, neighbours and axis are those of one of them. Only the defect's own atoms, those with the most spin and the most strongly coupled are given, and none that lies nearly as close to the defect's image in the next cell. The values are for one frozen structure, whose spin can be gathered on fewer atoms than ESR finds. A real centre that hops or tunnels between like distortions shows their average, and one on another of the host's sites may differ.", "approximate_point_group": "C1", "shells": [{"nucleus": "¹¹⁵In", "count": 1, "role": "the defect's own", "place_Å": "0.00 0.00 0.00", "from_the_nearest_atom_with_the_most_spin_Å": 2.37, "neighbours": "6 O at 1.99 to 2.37 Å", "spin_on_each_atom": {"HSE06": 0.004, "DD-PBE0": 0.004, "r²SCAN": 0.005, "PBEsol": 0.009}, "spin_in_its_sphere_in_HSE06": {"s": -0.006, "p": -0.006, "d": 0.014}, "isotropic_a_MHz": {"HSE06": -160, "DD-PBE0": -161, "r²SCAN": -160, "PBEsol": -100}, "axial_b_MHz": {"HSE06": 4.49, "DD-PBE0": 4.71, "r²SCAN": 4.72, "PBEsol": 6.02}, "principal_values_in_HSE06_MHz": [-165, -163, -151], "axis_of_b_in_HSE06": "-0.38 0.66 0.64", "quadrupole_coupling_eQVzz/h_MHz": {"HSE06": 218, "DD-PBE0": 223, "r²SCAN": 204, "PBEsol": 199}, "η_in_HSE06": 0.12}, {"nucleus": "¹⁷O", "count": 1, "role": "the one with the most spin in HSE06", "place_Å": "0.88 -1.42 -1.68", "neighbours": "3 Al at 1.86 to 2.06 Å and 1 In at 2.37 Å", "spin_on_each_atom": {"HSE06": 0.515, "DD-PBE0": 0.554, "r²SCAN": 0.429, "PBEsol": 0.363}, "spin_in_its_sphere_in_HSE06": {"s": 0.009, "p": 0.437}, "isotropic_a_MHz": {"HSE06": -46.2, "DD-PBE0": -53.3, "r²SCAN": -62.6, "PBEsol": -21.8}, "core's_part_of_a_in_HSE06_MHz": 70.3, "axial_b_MHz": {"HSE06": -83.2, "DD-PBE0": -89.3, "r²SCAN": -69.7, "PBEsol": -57.2}, "principal_values_in_HSE06_MHz": [-213, 37.2, 36.8], "axis_of_b_in_HSE06": "-0.52 0.33 0.79", "quadrupole_coupling_eQVzz/h_MHz": {"HSE06": -9.08, "DD-PBE0": -9.89, "r²SCAN": -7.23, "PBEsol": -5.85}, "η_in_HSE06": 0.31}, {"nucleus": "¹⁷O", "count": 1, "place_Å": "1.49 -2.73 -3.59", "from_the_nearest_atom_with_the_most_spin_Å": 2.39, "neighbours": "4 Al at 1.89 to 2.10 Å", "spin_on_each_atom": {"HSE06": 0.35, "DD-PBE0": 0.347, "r²SCAN": 0.311, "PBEsol": 0.277}, "spin_in_its_sphere_in_HSE06": {"s": 0.007, "p": 0.302}, "isotropic_a_MHz": {"HSE06": -38.6, "DD-PBE0": -43.5, "r²SCAN": -47.5, "PBEsol": -19.3}, "core's_part_of_a_in_HSE06_MHz": 48.8, "axial_b_MHz": {"HSE06": -57.9, "DD-PBE0": -58.0, "r²SCAN": -51.2, "PBEsol": -43.9}, "principal_values_in_HSE06_MHz": [-154, 19.5, 19.3], "axis_of_b_in_HSE06": "-0.14 0.60 0.79", "quadrupole_coupling_eQVzz/h_MHz": {"HSE06": -4.72, "DD-PBE0": -4.75, "r²SCAN": -3.78, "PBEsol": -2.96}, "η_in_HSE06": 0.31}, {"nucleus": "²⁷Al", "count": 1, "place_Å": "-0.06 -2.87 -2.35", "from_the_nearest_atom_with_the_most_spin_Å": 1.86, "neighbours": "6 O at 1.82 to 2.00 Å", "spin_on_each_atom": {"HSE06": -0.009, "DD-PBE0": -0.01, "r²SCAN": -0.007, "PBEsol": -0.004}, "spin_in_its_sphere_in_HSE06": {"s": -0.003, "p": -0.005, "d": -0.002}, "isotropic_a_MHz": {"HSE06": -26.8, "DD-PBE0": -29.9, "r²SCAN": -20.3, "PBEsol": -15.6}, "axial_b_MHz": {"HSE06": 0.75, "DD-PBE0": 0.85, "r²SCAN": 0.51, "PBEsol": 0.43}, "principal_values_in_HSE06_MHz": [-27.6, -27.5, -25.3], "axis_of_b_in_HSE06": "0.12 0.74 0.66", "quadrupole_coupling_eQVzz/h_MHz": {"HSE06": -2.99, "DD-PBE0": -2.98, "r²SCAN": -3.0, "PBEsol": -3.2}, "η_in_HSE06": 0.71}, {"nucleus": "²⁷Al", "count": 1, "place_Å": "2.51 -1.44 -0.61", "from_the_nearest_atom_with_the_most_spin_Å": 1.95, "neighbours": "6 O at 1.82 to 1.96 Å", "spin_on_each_atom": {"HSE06": -0.004, "DD-PBE0": -0.004, "r²SCAN": -0.004, "PBEsol": -0.002}, "spin_in_its_sphere_in_HSE06": {"s": -0.001, "p": -0.002, "d": -0.001}, "isotropic_a_MHz": {"HSE06": -10.7, "DD-PBE0": -11.3, "r²SCAN": -9.95, "PBEsol": -8.13}, "axial_b_MHz": {"HSE06": 0.71, "DD-PBE0": 0.74, "r²SCAN": 0.52, "PBEsol": 0.49}, "principal_values_in_HSE06_MHz": [-11.5, -11.3, -9.23], "axis_of_b_in_HSE06": "0.74 0.10 0.66", "quadrupole_coupling_eQVzz/h_MHz": {"HSE06": 4.0, "DD-PBE0": 4.21, "r²SCAN": 3.42, "PBEsol": 3.17}, "η_in_HSE06": 0.97}, {"nucleus": "²⁷Al", "count": 1, "place_Å": "2.42 -4.17 -2.76", "from_the_nearest_atom_with_the_most_spin_Å": 3.33, "neighbours": "6 O at 1.85 to 1.97 Å", "spin_on_each_atom": {"HSE06": -0.002, "DD-PBE0": -0.002, "r²SCAN": -0.002, "PBEsol": 0.0}, "spin_in_its_sphere_in_HSE06": {"s": -0.001, "p": -0.001}, "isotropic_a_MHz": {"HSE06": -10.0, "DD-PBE0": -10.3, "r²SCAN": -9.34, "PBEsol": -7.06}, "axial_b_MHz": {"HSE06": 0.73, "DD-PBE0": 0.69, "r²SCAN": 0.66, "PBEsol": 0.66}, "principal_values_in_HSE06_MHz": [-10.9, -10.6, -8.56], "axis_of_b_in_HSE06": "-0.53 0.81 -0.25", "quadrupole_coupling_eQVzz/h_MHz": {"HSE06": -2.26, "DD-PBE0": -2.29, "r²SCAN": -2.01, "PBEsol": -1.92}, "η_in_HSE06": 0.98}, {"nucleus": "¹⁷O", "count": 1, "place_Å": "-1.48 -0.10 -1.57", "from_the_nearest_atom_with_the_most_spin_Å": 2.71, "neighbours": "3 Al at 1.88 to 1.97 Å and 1 In at 2.16 Å", "spin_on_each_atom": {"HSE06": 0.021, "DD-PBE0": 0.02, "r²SCAN": 0.024, "PBEsol": 0.023}, "spin_in_its_sphere_in_HSE06": {"p": 0.02}, "isotropic_a_MHz": {"HSE06": -1.34, "DD-PBE0": -1.74, "r²SCAN": -1.89, "PBEsol": -0.33}, "core's_part_of_a_in_HSE06_MHz": 3.24, "axial_b_MHz": {"HSE06": -4.08, "DD-PBE0": -3.89, "r²SCAN": -4.34, "PBEsol": -4.05}, "principal_values_in_HSE06_MHz": [-9.51, 2.83, 2.67], "axis_of_b_in_HSE06": "0.93 -0.28 0.25", "quadrupole_coupling_eQVzz/h_MHz": {"HSE06": 2.77, "DD-PBE0": 2.78, "r²SCAN": 2.61, "PBEsol": 2.51}, "η_in_HSE06": 0.31}, {"nucleus": "²⁷Al", "count": 1, "place_Å": "2.41 -1.36 -4.52", "from_the_nearest_atom_with_the_most_spin_Å": 3.23, "neighbours": "6 O at 1.85 to 1.97 Å", "spin_on_each_atom": {"HSE06": -0.003, "DD-PBE0": -0.003, "r²SCAN": -0.003, "PBEsol": -0.001}, "spin_in_its_sphere_in_HSE06": {"s": -0.001, "p": -0.002}, "isotropic_a_MHz": {"HSE06": -7.0, "DD-PBE0": -7.16, "r²SCAN": -6.8, "PBEsol": -5.13}, "axial_b_MHz": {"HSE06": 0.6, "DD-PBE0": 0.6, "r²SCAN": 0.48, "PBEsol": 0.45}, "principal_values_in_HSE06_MHz": [-7.74, -7.46, -5.79], "axis_of_b_in_HSE06": "-0.56 -0.46 0.69", "quadrupole_coupling_eQVzz/h_MHz": {"HSE06": -2.33, "DD-PBE0": -2.35, "r²SCAN": -2.1, "PBEsol": -2.02}, "η_in_HSE06": 0.62}], "agreement_between_methods": {"about": "Each is against HSE06. The overlap is 1 − Σ|s − s′|/Σ(|s| + |s′|) over all atoms, and is 1 where their spins are the same. The counts and the mean are over the shells above that have a principal value of 5 MHz or more in HSE06, and the mean is of the changes' sizes, in the principal value whose axis lies nearest to that of HSE06's largest.", "DD-PBE0": {"overlap_of_the_atoms'_spins": 0.96, "shells_with_the_same_sign_of_a": "8 of 8", "same_strongest_shell": true, "mean_change_in_the_largest_principal_value_percent": 4}, "r²SCAN": {"overlap_of_the_atoms'_spins": 0.88, "shells_with_the_same_sign_of_a": "8 of 8", "same_strongest_shell": true, "mean_change_in_the_largest_principal_value_percent": 8}, "PBEsol": {"overlap_of_the_atoms'_spins": 0.78, "shells_with_the_same_sign_of_a": "8 of 8", "same_strongest_shell": true, "mean_change_in_the_largest_principal_value_percent": 29}}, "host_crystal": {"space_group": "R-3c", "primitive_cell_Å": ["-4.7596 0.0000 0.0000", "2.3798 -4.1219 0.0000", "-2.3798 1.3740 4.3321"], "supercell_matrix": [[-2, -3, -1], [0, 2, -1], [3, 0, -1]], "nearest_image_Å": 12.7}, "run_times": ["a rough start in PBEsol or PBEsol+U, an HSE06 relaxation, and the couplings in HSE06 and then in the three other methods, in VASP (190 atoms): 5,329 s on 16 vCPUs (AMD EPYC)."]}